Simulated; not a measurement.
{"material": "β-AlIn₀.₅Ga₀.₅O₃/β-In₀.₅Ga₁.₅O₃ on β-In₀.₅Ga₁.₅O₃(001)", "family": "junctions of β-Ga₂O₃'s alloys", "design": {"substrate": "beta-In0.5Ga1.5O3", "face": "001", "first": "beta-AlIn0.5Ga0.5O3", "second": "beta-In0.5Ga1.5O3"}, "junction": "β-AlIn₀.₅Ga₀.₅O₃/β-In₀.₅Ga₁.₅O₃ on β-In₀.₅Ga₁.₅O₃(001)", "structure": "β-gallia", "substrate": "β-In₀.₅Ga₁.₅O₃", "face": "(001)", "method": {"program": "dft", "version": "0.2.0 for most permittivities and relaxations of superlattices", "settings": "PAW at 520 eV. Each layer is relaxed in r²SCAN as a strained bulk crystal. Its band edges are those of a dielectric-dependent hybrid, which is PBE0 with its share of exact exchange set once to the inverse of the layer's electronic permittivity in r²SCAN. r²SCAN adds the shifts from a finer k-mesh and from spin–orbit coupling. The potentials at the atoms of an r²SCAN superlattice line up the two layers, whose middles are held while the interfaces relax, and the barriers are the mean of its two interfaces'."}, "check_against_measurements": {"summary": "The barrier for electrons was compared with 10 measured junctions of β-(Al,Ga)₂O₃ on β-Ga₂O₃ (Bhuiyan et al., 2020, 2021 and 2023; Wakabayashi et al., 2018), each a valence offset from photoemission plus measured gaps, with up to 52% Al, which was rounded to eighths. Its mean error was 0.07 eV in a value and 0.12 eV in a change between two junctions, but nine of the ten come from one laboratory and are uncertain by 0.15 to 0.2 eV, and four are on (100), which isn't offered here since its calculated value depends by up to 0.2 eV on where the alloy's cell is cut. The barrier for holes, on which the type of alignment rests, failed its check, and the face's effect, alloys with In or more Al, other substrates and the gaps are unchecked.", "properties": {"barrier for electrons": {"bar": "met", "least_change_taken_as_resolved": "0.2 eV"}}, "failed": {"barrier for holes": "an error in a change of 0.133 eV, against a bar of 0.06 and 0.125 for predicting no change"}}, "warnings": "An alloy is one small ordered cell, the interfaces are undoped, and the atoms don't vibrate. Whether a layer could be grown, or would relax its strain, separate or take another structure, is untested.", "definitions": "The barrier for electrons is the second layer's conduction edge less the first's, and that for holes is the first's valence edge less the second's. Of the four methods, the last is the result, and the only one that the check against measurements speaks of. The substrate only sets the lattice in the plane. Strain is positive under tension, against a lattice that in an alloy is interpolated linearly between calculated ones.", "barriers_from_the_first_layer_into_the_second_eV": {"r²SCAN": {"electrons": -0.341, "holes": -0.001}, "HSE06": {"electrons": -0.274, "holes": -0.015}, "dielectric-dependent hybrid": {"electrons": -0.373, "holes": -0.212}, "that hybrid with spin–orbit coupling": {"electrons": -0.373, "holes": -0.212}}, "calculated_alignment": "straddling (type I)", "layers": [{"material": "β-AlIn₀.₅Ga₀.₅O₃", "is_an_ordered_model_of_an_alloy": true, "strains_along_the_cell_vectors_in_the_plane_percent": [1.8, 2.12], "principal_strains_in_the_plane_percent": [1.8, 2.12], "strain_along_the_growth_percent": -0.64, "mean_bonds_A": {"In–O": 2.156, "Al–O": 2.0, "Al–O in tetrahedra": 1.803, "Ga–O in tetrahedra": 1.848}, "electronic_permittivity_r2scan": 3.46, "share_of_exact_exchange": 0.289, "orbitals_of_the_edges_r2scan": {"valence": {"O 2p": 0.968, "Al 3p": 0.02}, "conduction": {"O 2s": 0.26, "O 2p": 0.125, "In 5s": 0.237, "In 5p": 0.018, "Al 3s": 0.108, "Al 3p": 0.011, "Ga 4s": 0.236, "Ga 4p": 0.005}}, "gap_eV": {"r²SCAN": 2.826, "HSE06": 3.883, "dielectric-dependent hybrid": 4.987, "that hybrid with spin–orbit coupling": 4.989}, "structure_before_relaxing_A": {"symbols": ["O", "O", "O", "O", "O", "O", "O", "O", "O", "O", "O", "O", "In", "Al", "In", "Al", "Al", "Ga", "Al", "Ga"], "cell": [[12.618, 0.0, 0.0], [0.0, 3.133, 0.0], [-1.289637, 0.0, 5.60522]], "positions": [[1.94011, 0.0, 0.616574], [8.24911, 1.5665, 0.616574], [5.927091, 0.0, 1.440542], [12.236091, 1.5665, 1.440542], [9.871515, 0.0, 2.449481], [3.562515, 1.5665, 2.449481], [1.456848, 0.0, 3.155739], [7.765848, 1.5665, 3.155739], [5.401272, 0.0, 4.164679], [-0.907728, 1.5665, 4.164679], [9.388253, 0.0, 4.988646], [3.079253, 1.5665, 4.988646], [7.922934, 0.0, 1.760039], [1.613934, 1.5665, 1.760039], [3.405429, 0.0, 3.845181], [9.714429, 1.5665, 3.845181], [11.218004, 0.0, 1.14907], [4.909004, 1.5665, 1.14907], [0.110359, 0.0, 4.45615], [6.419359, 1.5665, 4.45615]]}, "structure_after_relaxing_A": {"symbols": ["O", "O", "O", "O", "O", "O", "O", "O", "O", "O", "O", "O", "In", "Al", "In", "Al", "Al", "Ga", "Al", "Ga"], "cell": [[12.618, 0.0, 0.0], [0.0, 3.133, 0.0], [-1.287654, 0.0, 5.634736]], "positions": [[1.666596, -0.0, 0.549584], [8.323105, 1.5665, 0.558424], [5.813271, -0.0, 1.461644], [12.188601, 1.5665, 1.423587], [10.099152, 0.0, 2.54377], [3.337561, 1.5665, 2.241831], [1.231194, -0.0, 3.090966], [7.992784, 1.5665, 3.392906], [5.517075, 0.0, 4.173092], [-0.858255, 1.5665, 4.211149], [9.66375, 0.0, 5.085152], [3.007241, 1.5665, 5.076313], [7.995257, 0.0, 1.874735], [1.42069, 1.5665, 1.655344], [3.335089, -0.0, 3.760001], [9.909656, 1.5665, 3.979392], [11.332673, 0.0, 1.201416], [4.859776, 1.5665, 1.151761], [-0.002327, -0.0, 4.43332], [6.47057, 1.5665, 4.482975]]}}, {"material": "β-In₀.₅Ga₁.₅O₃", "is_an_ordered_model_of_an_alloy": true, "strains_along_the_cell_vectors_in_the_plane_percent": [0.0, 0.0], "principal_strains_in_the_plane_percent": [-0.0, -0.0], "strain_along_the_growth_percent": 0.23, "mean_bonds_A": {"In–O": 2.15, "Ga–O": 2.029, "Ga–O in tetrahedra": 1.851}, "electronic_permittivity_r2scan": 3.85, "share_of_exact_exchange": 0.26, "orbitals_of_the_edges_r2scan": {"valence": {"O 2p": 0.986, "Ga 3d": 0.011}, "conduction": {"O 2s": 0.296, "O 2p": 0.023, "In 5s": 0.194, "Ga 4s": 0.473, "Ga 4p": 0.011}}, "gap_eV": {"r²SCAN": 2.483, "HSE06": 3.593, "dielectric-dependent hybrid": 4.402, "that hybrid with spin–orbit coupling": 4.404}, "structure_before_relaxing_A": {"symbols": ["O", "O", "O", "O", "O", "O", "O", "O", "O", "O", "O", "O", "In", "Ga", "In", "Ga", "Ga", "Ga", "Ga", "Ga"], "cell": [[12.618, 0.0, 0.0], [0.0, 3.133, 0.0], [-1.314062, 0.0, 5.766163]], "positions": [[1.937423, 0.0, 0.634278], [8.246423, 1.5665, 0.634278], [5.920814, 0.0, 1.481904], [12.229814, 1.5665, 1.481904], [9.860841, 0.0, 2.519813], [3.551841, 1.5665, 2.519813], [1.443097, 0.0, 3.24635], [7.752097, 1.5665, 3.24635], [5.383124, 0.0, 4.284259], [-0.925876, 1.5665, 4.284259], [9.366514, 0.0, 5.131885], [3.057514, 1.5665, 5.131885], [7.915264, 0.0, 1.810575], [1.606264, 1.5665, 1.810575], [3.388673, 0.0, 3.955588], [9.697673, 1.5665, 3.955588], [11.212997, 0.0, 1.182063], [4.903997, 1.5665, 1.182063], [0.09094, 0.0, 4.5841], [6.39994, 1.5665, 4.5841]]}, "structure_after_relaxing_A": {"symbols": ["O", "O", "O", "O", "O", "O", "O", "O", "O", "O", "O", "O", "In", "Ga", "In", "Ga", "Ga", "Ga", "Ga", "Ga"], "cell": [[12.618, 0.0, 0.0], [0.0, 3.133, 0.0], [-1.318076, 0.0, 5.779317]], "positions": [[1.802547, 0.0, 0.587961], [8.313802, 1.5665, 0.564808], [5.789224, 0.0, 1.472639], [12.201341, 1.5665, 1.461822], [9.989844, 0.0, 2.61009], [3.438761, 1.5665, 2.374961], [1.310081, -0.0, 3.169227], [7.861164, 1.5665, 3.404355], [5.5107, 0.0, 4.306678], [-0.901416, 1.5665, 4.317494], [9.497378, 0.0, 5.191356], [2.986123, 1.5665, 5.214509], [7.916397, 0.0, 1.885526], [1.490235, 1.5665, 1.733614], [3.383527, 0.0, 3.893791], [9.80969, 1.5665, 4.045702], [11.250658, 0.0, 1.216442], [4.843946, 1.5665, 1.159934], [0.049266, 0.0, 4.562875], [6.455978, 1.5665, 4.619383]]}}], "superlattice": {"thicknesses_A": {"β-AlIn₀.₅Ga₀.₅O₃": 14.1, "β-In₀.₅Ga₁.₅O₃": 14.4}, "atoms_held": [1, 4, 7, 10, 13, 16, 19, 21, 23, 25, 26, 28, 31, 34, 37, 39, 41, 44, 46, 48, 51, 53, 54, 56, 58, 60, 63, 66, 69, 72, 75, 78, 80, 82, 85, 88, 91, 93, 95, 98], "structure_before_relaxing_A": {"symbols": ["O", "O", "O", "O", "O", "O", "O", "O", "O", "O", "O", "O", "O", "O", "O", "O", "O", "O", "O", "O", "O", "O", "O", "O", "O", "O", "O", "O", "O", "O", "In", "In", "In", "Al", "Al", "Al", "In", "In", "Al", "Al", "Al", "Al", "Al", "Ga", "Ga", "Ga", "Al", "Al", "Ga", "Ga", "O", "O", "O", "O", "O", "O", "O", "O", "O", "O", "O", "O", "O", "O", "O", "O", "O", "O", "O", "O", "O", "O", "O", "O", "O", "O", "O", "O", "O", "O", "In", "In", "Ga", "Ga", "In", "In", "In", "Ga", "Ga", "Ga", "Ga", "Ga", "Ga", "Ga", "Ga", "Ga", "Ga", "Ga", "Ga", "Ga"], "cell": [[12.618, 0.0, 0.0], [0.0, 3.133, 0.0], [6.103675, 0.0, 28.535132]], "positions": [[1.666596, 0.0, 0.549584], [12.996942, 0.0, 6.18432], [11.709288, 0.0, 11.819056], [8.323105, 1.5665, 0.558424], [7.035451, 1.5665, 6.19316], [5.747797, 1.5665, 11.827896], [5.813271, 0.0, 1.461644], [4.525617, 0.0, 7.09638], [3.237963, 0.0, 12.731116], [12.188601, 1.5665, 1.423587], [10.900947, 1.5665, 7.058323], [9.613293, 1.5665, 12.693059], [10.099152, 0.0, 2.54377], [8.811498, 0.0, 8.178506], [7.523844, 0.0, 13.813242], [3.337561, 1.5665, 2.241831], [2.049907, 1.5665, 7.876567], [13.380253, 1.5665, 13.511303], [1.231194, 0.0, 3.090966], [12.56154, 0.0, 8.725702], [7.992784, 1.5665, 3.392906], [6.70513, 1.5665, 9.027642], [5.517075, 0.0, 4.173092], [4.229421, 0.0, 9.807828], [11.759745, 1.5665, 4.211149], [10.472091, 1.5665, 9.845885], [9.66375, 0.0, 5.085152], [8.376096, 0.0, 10.719888], [3.007241, 1.5665, 5.076313], [14.337587, 1.5665, 10.711049], [7.995257, 0.0, 1.874735], [6.707603, 0.0, 7.509471], [5.419949, 0.0, 13.144207], [1.42069, 1.5665, 1.655344], [12.751036, 1.5665, 7.29008], [11.463382, 1.5665, 12.924816], [3.335089, 0.0, 3.760001], [2.047435, 0.0, 9.394737], [9.909656, 1.5665, 3.979392], [8.622002, 1.5665, 9.614128], [11.332673, 0.0, 1.201416], [10.045019, 0.0, 6.836152], [8.757365, 0.0, 12.470888], [4.859776, 1.5665, 1.151761], [3.572122, 1.5665, 6.786497], [14.902468, 1.5665, 12.421233], [12.615673, 0.0, 4.43332], [11.328019, 0.0, 10.068056], [6.47057, 1.5665, 4.482975], [5.182916, 1.5665, 10.117711], [10.542374, 0.0, 17.56446], [9.224298, 0.0, 23.343777], [4.435629, 1.5665, 17.541307], [15.735553, 1.5665, 23.320624], [14.529051, 0.0, 18.449138], [13.210975, 0.0, 24.228455], [8.323168, 1.5665, 18.438321], [7.005092, 1.5665, 24.217638], [6.111671, 0.0, 19.586589], [17.411595, 0.0, 25.365906], [12.178588, 1.5665, 19.35146], [10.860512, 1.5665, 25.130777], [11.367984, 0.0, 14.366409], [10.049908, 0.0, 20.145726], [8.731832, 0.0, 25.925043], [5.301067, 1.5665, 14.601537], [16.600991, 1.5665, 20.380854], [15.282915, 1.5665, 26.160171], [15.568603, 0.0, 15.50386], [14.250527, 0.0, 21.283177], [12.932451, 0.0, 27.062494], [9.156487, 1.5665, 15.514676], [7.838411, 1.5665, 21.293993], [6.520335, 1.5665, 27.07331], [6.937281, 0.0, 16.388538], [5.619205, 0.0, 22.167855], [16.919129, 0.0, 27.947172], [13.044026, 1.5665, 16.411691], [11.72595, 1.5665, 22.191008], [10.407874, 1.5665, 27.970325], [4.038224, 0.0, 18.862025], [15.338148, 0.0, 24.641342], [10.230062, 1.5665, 18.710113], [8.911986, 1.5665, 24.48943], [13.44143, 0.0, 15.090973], [12.123354, 0.0, 20.87029], [10.805278, 0.0, 26.649607], [7.249593, 1.5665, 15.242884], [5.931517, 1.5665, 21.022201], [17.231441, 1.5665, 26.801518], [7.372485, 0.0, 18.192941], [6.054409, 0.0, 23.972258], [13.583773, 1.5665, 18.136433], [12.265697, 1.5665, 23.91575], [10.107169, 0.0, 15.760057], [8.789093, 0.0, 21.539374], [7.471017, 0.0, 27.318691], [3.895881, 1.5665, 15.816565], [15.195805, 1.5665, 21.595882], [13.877729, 1.5665, 27.375199]]}, "structure_after_relaxing_A": {"symbols": ["O", "O", "O", "O", "O", "O", "O", "O", "O", "O", "O", "O", "O", "O", "O", "O", "O", "O", "O", "O", "O", "O", "O", "O", "O", "O", "O", "O", "O", "O", "In", "In", "In", "Al", "Al", "Al", "In", "In", "Al", "Al", "Al", "Al", "Al", "Ga", "Ga", "Ga", "Al", "Al", "Ga", "Ga", "O", "O", "O", "O", "O", "O", "O", "O", "O", "O", "O", "O", "O", "O", "O", "O", "O", "O", "O", "O", "O", "O", "O", "O", "O", "O", "O", "O", "O", "O", "In", "In", "Ga", "Ga", "In", "In", "In", "Ga", "Ga", "Ga", "Ga", "Ga", "Ga", "Ga", "Ga", "Ga", "Ga", "Ga", "Ga", "Ga"], "cell": [[12.618, 0.0, 0.0], [0.0, 3.133, 0.0], [6.103675, 0.0, 28.535132]], "positions": [[1.701538, -0.0, 0.608282], [12.996942, 0.0, 6.18432], [11.722208, 0.0, 11.814588], [8.310544, 1.5665, 0.532604], [7.035451, 1.5665, 6.19316], [5.732922, 1.5665, 11.824511], [5.801347, 0.0, 1.442042], [4.525617, 0.0, 7.09638], [3.207598, -0.0, 12.743812], [12.191636, 1.5665, 1.408032], [10.900947, 1.5665, 7.058323], [9.621899, 1.5665, 12.717834], [10.09385, -0.0, 2.542419], [8.811498, 0.0, 8.178506], [7.488258, -0.0, 13.780089], [3.34584, 1.5665, 2.253007], [2.049907, 1.5665, 7.876567], [13.388589, 1.5665, 13.542664], [1.232485, -0.0, 3.100022], [12.56154, 0.0, 8.725702], [7.987772, 1.5665, 3.380559], [6.70513, 1.5665, 9.027642], [5.521878, 0.0, 4.171547], [4.229421, 0.0, 9.807828], [11.759204, 1.5665, 4.204297], [10.472091, 1.5665, 9.845885], [9.66375, 0.0, 5.085152], [8.384443, 0.0, 10.723675], [3.007241, 1.5665, 5.076313], [14.332134, 1.5665, 10.711437], [7.986733, 0.0, 1.854003], [6.707603, 0.0, 7.509471], [5.371522, -0.0, 13.132556], [1.423123, 1.5665, 1.688983], [12.751036, 1.5665, 7.29008], [11.485677, 1.5665, 12.926518], [3.350476, 0.0, 3.763077], [2.047435, 0.0, 9.394737], [9.903931, 1.5665, 3.975396], [8.622002, 1.5665, 9.614128], [11.325704, -0.0, 1.203753], [10.045019, 0.0, 6.836152], [8.76246, 0.0, 12.476155], [4.844495, 1.5665, 1.126744], [3.572122, 1.5665, 6.786497], [14.882537, 1.5665, 12.427483], [12.615673, 0.0, 4.43332], [11.329232, 0.0, 10.066625], [6.47057, 1.5665, 4.482975], [5.181011, 1.5665, 10.114498], [10.553506, 0.0, 17.56891], [9.224298, 0.0, 23.343777], [4.427903, 1.5665, 17.540818], [15.735553, 1.5665, 23.320624], [14.529051, 0.0, 18.449138], [13.216072, 0.0, 24.230101], [8.323168, 1.5665, 18.438321], [7.004768, 1.5665, 24.205526], [6.111671, 0.0, 19.586589], [17.412905, -0.0, 25.374409], [12.178588, 1.5665, 19.35146], [10.856198, 1.5665, 25.120048], [11.330079, -0.0, 14.330617], [10.049908, 0.0, 20.145726], [8.725978, -0.0, 25.920442], [5.308472, 1.5665, 14.634373], [16.600991, 1.5665, 20.380854], [15.294197, 1.5665, 26.17313], [15.536602, -0.0, 15.512316], [14.250527, 0.0, 21.283177], [12.919565, 0.0, 27.043656], [9.166652, 1.5665, 15.544949], [7.838411, 1.5665, 21.293993], [6.526801, 1.5665, 27.04314], [6.951478, 0.0, 16.382411], [5.619205, 0.0, 22.167855], [16.97451, 0.0, 28.007233], [13.027763, 1.5665, 16.406591], [11.72595, 1.5665, 22.191008], [10.390839, 1.5665, 27.946164], [4.038224, 0.0, 18.862025], [15.352229, 0.0, 24.644568], [10.230062, 1.5665, 18.710113], [8.904508, 1.5665, 24.484813], [13.395982, -0.0, 15.076987], [12.123354, 0.0, 20.87029], [10.795036, 0.0, 26.629496], [7.275004, 1.5665, 15.240902], [5.931517, 1.5665, 21.022201], [17.236142, 1.5665, 26.835367], [7.373648, 0.0, 18.19026], [6.054409, 0.0, 23.972258], [13.581116, 1.5665, 18.132374], [12.265697, 1.5665, 23.91575], [10.116555, 0.0, 15.765674], [8.789093, 0.0, 21.539374], [7.464799, -0.0, 27.318344], [3.873584, 1.5665, 15.822387], [15.195805, 1.5665, 21.595882], [13.861174, 1.5665, 27.350036]]}}, "run_times": ["r²SCAN relaxation of a strained layer in the DFT code, 2 runs (20 atoms): 33 to 50 s each on 16 vCPUs (AMD EPYC, Intel Xeon).", "r²SCAN bands and permittivity of a strained layer in the DFT code, 2 runs (20 atoms): 84 to 118 s each on 16 vCPUs (AMD EPYC, Intel Xeon).", "r²SCAN, HSE06, dielectric-dependent hybrid and spin–orbit levels of a strained layer in the DFT code, 2 runs (20 atoms): 56 to 65 s each on 16 vCPUs (AMD EPYC).", "r²SCAN relaxation of the superlattice (100 atoms): 86 s on 16 vCPUs (AMD EPYC)."]}